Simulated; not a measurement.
{"film": "amorphous In–Ga oxide (In:Ga = 3:1)", "defect": "an oxygen vacancy", "method": "Plane-wave PAW DFT in VASP 6.6.1, with the potentials In_d, Ga_d_GW, Zn, O and H, at 450 eV, in a periodic amorphous cell of about 72 metal atoms, made self-consistent at the one k-point (¼, ¼, ¼). Each run begins with a rough one in PBEsol, which in a charged cell gives a BRMIX warning, as it starts from neutral atoms. Every run is a single point at a structure that r²SCAN relaxed in our DFT code, in a cell that a learned potential had quenched. A defect's structure is a minimum from a search about one site. It needn't be the lowest there, nor its charge the stable one. The cell has one defect for about 100 O, and a uniform background cancels any charge. Its O are matched to the perfect film's by the least movement, which also names any vacant site, and a distance from the defect is from the nearest of that site and its H. r²SCAN and LAK are meta-GGAs, and HSE06 is a screened hybrid. A shift is a core electron's binding energy, as XPS sees it, less its element's mean in the perfect cell. An initial-state shift has no hole, and is that of the depth of r²SCAN's 1s level, for the metals too. A shift with the hole comes from the cost in total energy of taking an electron from one atom's O 1s, In 3d, Ga 2p or Zn 2p shell and out of the cell, while the valence electrons relax, without spin, and the atoms and the other core electrons are held. That cost less the 1s level's depth is set against its mean over eight O, or two atoms of that metal, drawn at random from the perfect cell, and the difference is added to the initial-state shift. A defect's cell is aligned with the perfect one on the levels of the half of the atoms that lie furthest from the defect. The atoms described are any hydroxyl's O, the nearest metal to any H on metal and, where electrons are trapped, the nearby metal or pair of metals whose spheres gain most s electrons in r²SCAN. Beside an H, those must also match the metals that hold the electrons in our DFT code. If that leaves no O or no metal, the most changed one is added, which is that within 4 Å whose 1s level the defect moves most, up or down. In, Ga and Zn count as bonded to O within 2.65, 2.35 and 2.5 Å, and to H within 2.45, 2.2 and 2.25, and H to O within 1.3.", "film's_making": "The film is modelled by 8 cubic, periodic and stoichiometric cells of 180 atoms, with no surface and no hydrogen of their own. A learned potential cooled each from a melt, at 10 K/ps from 1,900 to 700 K, at no pressure. r²SCAN relaxed the cells to zero pressure, though a cube keeps a shear stress of about 1 GPa, and aged them: it put a vacancy (neutral, and +2) or a proton at each O, or a hydride beside each metal atom, relaxed, undid that and relaxed again, and kept any form that was over 0.04 eV lower with no O–O or metal–metal bond. A wider search can still find lower ones. A sputtered or ALD film isn't made so, and its structure may differ.", "known_errors": "An initial-state shift can have the wrong sign beside a defect: in our first 450 or so defects, r²SCAN's hole added 0.4 to 1.0 eV at a hydroxyl, and took 0.3 to 1.0 eV from a metal with trapped electrons, 0.2 ± 0.1 from a hydride's metal and 0.1 ± 0.2 from an O beside a vacancy. Beside a charged defect that was alone, with no free carriers, the shifts would be roughly 0.2 eV higher for each positive charge and lower for each negative one, which can be 100% of them, and that isn't added. The few drawn atoms leave the zero of the shifts with a hole unsure by about 0.04 eV, or 8% of a shift of 0.5 eV. In five defects' cells, a cutoff of 600 eV or four k-points moved r²SCAN's shifts by at most 0.01 eV, or 2% of their mean size. Between gases, such shifts were within about 5% of those of PySCF with all electrons, though each metal had only two or three gases. No larger cell was tried, and no second code has repeated a film.", "lab_check": "Against hydroxyls' measured O 1s shifts in eight crystalline hydroxides and oxyhydroxides, r²SCAN's were 14% (0.16 eV) off on average, mostly too small, which passes our bar of 25%. LAK's and HSE06's were 12% off. In amorphous InGaZnO₄, ZnGa₂O₄ and ZnAl₂O₄, seven separations of O 1s from a metal's line, less the same in that metal's own oxide, were 92% (0.23 eV) off in r²SCAN, which misses that bar, though the sources themselves scatter by 0.1 to 0.3 eV. The shifts of metal–metal bonds in GaSe and InSe had the right sign and were 33% too small, but are too few for a test. No shift at a vacancy or a hydride was checked.", "series": "XPS shifts: oxygen vacancies in amorphous In–Ga oxide (In:Ga = 3:1)", "cell": {"name": "cell 5, site 174", "atoms_with_no_defect": "In54 Ga18 O108", "side_Å": 13.21, "film's_density_g/cm³": 6.51}, "charge": "+2", "metals_about_the_vacant_site_in_the_perfect_film": "In2Ga2", "atoms_within_4_Å_of_the_defect_or_described_below,_by_their_numbers_in_this_cell,_xyz_in_Å": "the vacant site: 0.00 0.00 0.00; O 128: -0.20 1.56 1.02; Ga 61: -1.22 1.49 -0.57; Ga 65: 1.33 0.67 1.48; O 72: 2.44 0.22 0.10; O 94: 0.50 -0.73 2.42; In 5: 1.78 -1.26 -1.41; O 95: -2.40 0.10 -1.12; In 30: -0.72 -2.26 1.24; O 109: 0.71 -2.66 -0.23; O 129: -0.40 1.99 -2.10; O 118: 0.13 -1.32 -2.74; O 148: -2.29 -1.04 1.88; O 125: -1.92 -2.81 -0.59; In 45: -1.94 -1.71 -2.49; O 99: -2.35 2.73 0.23; O 91: 2.50 0.29 -2.66; In 23: -3.75 -0.71 0.37; In 28: -1.15 -0.19 3.77; O 96: 2.52 1.63 2.60", "atoms": [{"line": "O 1s of atom 96", "is": "the most changed O within 4 Å", "neighbours_(and_how_many_O_each_metal_has)": "Ga at 1.89 Å (4 O), Ga at 1.97 Å (4 O), In at 2.23 Å (6 O), In at 2.43 Å (5 O)", "from_the_defect_Å": 3.97, "in_the_perfect_film": "Ga at 1.91 Å (4 O), Ga at 2.07 Å (5 O), In at 2.23 Å (5 O), In at 2.24 Å (7 O)", "moved_from_there_Å": 0.2, "initial-state_shift_in_r²SCAN_eV": 0.99, "of_which_the_change_from_the_perfect_film_eV": 0.6, "shift_with_the_hole_eV": {"r²SCAN": 1.05, "LAK": 1.08, "HSE06": 1.08}}, {"line": "In 3d of atom 30", "is": "the most changed metal within 4 Å", "neighbours": "O at 2.09, 2.09, 2.18, 2.26, 2.28 and 2.32 Å; nearest metal Ga at 3.03 Å", "from_the_defect_Å": 2.67, "in_the_perfect_film": "O at 2.08, 2.08, 2.18, 2.22, 2.29 and 2.29 Å; nearest metal Ga at 3.11 Å", "moved_from_there_Å": 0.43, "initial-state_shift_in_r²SCAN_eV": 0.17, "of_which_the_change_from_the_perfect_film_eV": 0.25, "shift_with_the_hole_eV": {"r²SCAN": 0.16, "LAK": 0.17, "HSE06": 0.15}}], "other_atoms_within_4_Å": {"columns": "the atom (and its neighbours), its distance from the defect in Å, its initial-state shift in r²SCAN, and the change in that from the perfect film, in eV", "rows": ["O 128 (InGa2, was In3Ga) 1.88 0.48 0.45", "Ga 61 (4 O) 2.01 0.19 0.22", "Ga 65 (4 O, was 5 O) 2.10 0.33 0.12", "O 72 (In3Ga) 2.45 0.37 0.37", "O 94 (In3Ga) 2.57 0.61 0.27", "In 5 (6 O, was 7 O) 2.59 -0.37 -0.05", "O 95 (In3Ga) 2.65 0.70 0.15", "O 109 (In4) 2.76 0.09 0.02", "O 129 (In2Ga) 2.93 -0.19 0.06", "O 118 (In3) 3.05 -0.79 0.17", "O 148 (In3Ga) 3.14 -0.10 -0.03", "O 125 (In4) 3.46 -0.21 -0.04", "In 45 (6 O) 3.59 -0.54 0.16", "O 99 (InGa2) 3.60 0.03 -0.40", "O 91 (In3Ga) 3.66 -0.04 0.03", "In 23 (5 O) 3.84 0.21 -0.05", "In 28 (6 O) 3.95 0.33 0.00"]}, "initial-state_shifts_in_r²SCAN_of_the_cell's_107_O": {"mean_change_from_the_perfect_film_of_the_12_within_4_Å_eV": 0.14, "greatest_eV": {"here": 0.99, "at_the_same_sites_in_the_perfect_film": 0.96}, "number_over_+0.8_eV": {"here": 2, "at_the_same_sites_in_the_perfect_film": 1}}, "rough_addition_to_the_shifts_beside_the_defect_if_it_were_alone,_with_no_background_or_free_carriers,_as_a_point_charge_in_the_film's_calculated_static_permittivity_eV": 0.34, "mean_seconds_for_one_hole_on_16_vCPUs,_with_the_last_two_starting_from_r²SCAN's_orbitals": {"the start in PBEsol": 226, "r²SCAN": 409, "LAK": 532, "HSE06": 2358}, "run_times": ["r²SCAN ground state, with core levels and field gradients, in VASP, 2 runs (179 to 180 atoms): 562 to 565 s each on 16 vCPUs (AMD EPYC).", "single points with a core hole in r²SCAN, then LAK, then HSE06, in VASP, 2 runs (179 atoms): 2,953 to 4,101 s each on 16 vCPUs (AMD EPYC).", "LAK ground state, with core levels and field gradients, in VASP (179 atoms): 773 s on 16 vCPUs (Intel Xeon).", "HSE06 ground state, with core levels and field gradients, in VASP (179 atoms): 2,843 s on 16 vCPUs (Intel Xeon)."]}